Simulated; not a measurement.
{"formula": "Cs3RbTl2F9", "space_group": "P-3m1", "property": "plasma frequency and Fermi velocity", "method": {"name": "r²SCAN", "program": "The DFT code and BoltzTraP2 26.3.1", "known_error": "In our tests on 28 metals, its plasma frequencies missed the measured ones by 13% in the median and were mostly too high, most of all in the magnets Fe and FeSn, at 1.7 and 2.6 times the measured."}, "notes": ["BoltzTraP2 interpolated the bands from 210 irreducible k-points. The sums over the Fermi surface are at 300 K, without spin–orbit coupling. The plasma frequency is Drude's, unscreened. All electrons are taken to have one mean free path λ, which isn't calculated. Correlations that make electrons heavier are left out."], "caution": "Some of these results are doubtful; see the notes after them.", "values": {"plasma_frequency_eV": 1.63, "rms_fermi_velocity_1e5_m_per_s": 4.32, "resistivity_times_mean_free_path_1e-16_ohm_m2": 79.7, "lowest_plasma_frequency_eV": 0.12, "highest_plasma_frequency_eV": 2.0, "resistivity_times_mean_free_path_along_best_axis_1e-16_ohm_m2": 53.3, "resistivity_times_mean_free_path_along_worst_axis_1e-16_ohm_m2": null}, "structure": {"cell": {"a": 6.722, "c": 8.262}, "sites": [["Cs", "1a", 0, 0, 0], ["Cs", "2d", "1/3", "2/3", 0.347], ["Rb", "1b", 0, 0, 0.5], ["Tl", "2d", "1/3", "2/3", 0.8493], ["F", "3e", 0.5, 0, 0], ["F", "6i", 0.1808, 0.8192, 0.6918]], "relaxed_in": "r²SCAN", "starting_structure": "a calculated one from the Alexandria database"}, "ground_state": {"method": "r²SCAN", "program": "dft", "energy_above_hull_meV_per_atom": 66, "magnetic_order": "none"}, "notes_on_the_results": {"notes": ["The plasma frequency is 2.00 eV in the ab plane and 0.12 along c, with a root mean square of 1.63. On their own k-mesh, these sums have 0.12 states per eV and atom at the Fermi level.", "The resistivity times λ is 53.3 × 10⁻¹⁶ Ω m² in the ab plane and 15000 along c, with a harmonic mean of 79.7. A product of over 999 isn't given as a value, since it is only rough, and the k-mesh's noise can make it far too low.", "A plasma frequency under 0.2 eV may be mostly the k-mesh's noise.", "The remaining notes are on the crystal's structure and ground state.", "The ground state's Fermi level lies about 0.9 eV above a gap of about 2.6 eV, with 1 electron between them for every 15 atoms.", "In our runs, under 1% of the halogen-rich crystals that began from a measured structure were metals without moments. So the real crystal may distort, split its valences or take moments, and have a gap, though HSE06 seldom opened one in such a metal's own structure."]}, "run_times": {"this_property": ["r²SCAN single point with band energies, 5 runs (15 atoms, 144 k-points): from 7 s (bands at 38 k-points) to 26 s (bands at 320 k-points) on 16 vCPUs (Intel Xeon), summing to 81 s.", "BoltzTraP2, band interpolation and Boltzmann transport, 3 runs (15 atoms, 1 band): from 2 s (38 irreducible k-points) to 2 s (210 irreducible k-points) on 4 vCPUs (AMD EPYC), summing to 6 s.", "Together these used 22 vCPU-minutes."]}}